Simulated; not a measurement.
{"formula": "Y3ScAs4", "space_group": "P2/c", "property": "electric field gradients and quadrupole couplings", "method": {"name": "r²SCAN", "program": "dft", "known_error": "In our tests on 74 crystals, 83 quadrupole couplings of various elements lay typically 10% from the measured ones, and within 25% four times in five, though small ones can be far off."}, "notes": ["The gradients are for atoms at rest. Vzz is the tensor's principal value of largest size. A coupling is the size of eQVzz/h, for the isotope's tabulated quadrupole moment Q (Stone, IAEA, INDC(NDS)-0833, 2021). A site's number counts its element's sites in the structure's order."], "caution": "Some of these results are doubtful; see the notes after them.", "structure": {"cell": {"a": 7.031, "b": 8.124, "c": 7.036, "beta": 109.46}, "sites": [["Y", "2e", 0, 0.1239, 0.25], ["Y", "2e", 0, 0.6266, 0.25], ["Y", "2f", 0.5, 0.3737, 0.25], ["Sc", "2f", 0.5, 0.8764, 0.25], ["As", "4g", 0.2543, 0.3698, 0.5053], ["As", "4g", 0.2604, 0.1194, 0.9994]], "relaxed_in": "r²SCAN", "starting_structure": "a calculated one from the Alexandria database"}, "values": {"sites": {"Y1": {"Vzz_1e21_V_per_m2": 2.23, "asymmetry": 0.02}, "Y2": {"Vzz_1e21_V_per_m2": -2.27, "asymmetry": 0.0}, "Y3": {"Vzz_1e21_V_per_m2": -0.05, "asymmetry": 0.14}, "Sc": {"Vzz_1e21_V_per_m2": -0.05, "asymmetry": 0.0, "isotope": "45Sc", "quadrupole_coupling_size_MHz": 0.249, "highest_NQR_line_MHz": 0.053}, "As1": {"Vzz_1e21_V_per_m2": 2.69, "asymmetry": 0.17, "Vzz_axis": "along its bonds to Sc and Y", "isotope": "75As", "quadrupole_coupling_size_MHz": 20.2, "highest_NQR_line_MHz": 10.2}, "As2": {"Vzz_1e21_V_per_m2": -2.59, "asymmetry": 0.11, "Vzz_axis": "towards a neighbouring Y", "isotope": "75As", "quadrupole_coupling_size_MHz": 19.5, "highest_NQR_line_MHz": 9.77}}}, "ground_state": {"method": "r²SCAN", "program": "dft", "energy_above_hull_meV_per_atom": 19, "magnetic_order": "none"}, "notes_on_the_results": {"notes": ["By Löwdin's projections, As1's p orbital along the axis of Vzz holds 1.36 electrons, and the two across it 1.37 each on average; As2's p orbital along the axis of Vzz holds 1.38 electrons, and the two across it 1.37 each on average. These counts move charge from anions to cations, so they compare only between sites with like neighbours, and to about 0.03 electron. In our tests an imbalance of under 0.2 electron followed the gradient poorly.", "At Y1, Y2, Y3 and Sc, a coarser mesh of k-points may change the gradient by up to a quarter, or by 0.04 × 10²¹ V/m² where it is small."]}, "run_times": {"this_property": ["r²SCAN single point with electric field gradients, 2 runs (16 atoms): 31 s (216 k-points) and 52 s (480 k-points) on 16 vCPUs (Intel Xeon).", "r²SCAN single point (16 atoms, 216 k-points): 58 s on 16 vCPUs (Intel Xeon).", "Together these used 38 vCPU-minutes."]}}